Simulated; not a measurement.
{"formula": "Sn5SbSe4", "space_group": "I4/m", "property": "orbital make-up of the electronic states", "method": {"name": "r²SCAN+rVV10, with Löwdin's projections of the states", "program": "our DFT code", "known_error": "In our tests on 61 crystals, our DFT code and VASP agreed within 0.05 eV on a centre and 1 point on a share nine times in ten, but another choice of orbitals often changes a share by 10 to 60% of itself, and typically moves a centre by 0.1 eV, or by 0.3 for an early metal's d and 0.7 for a metal's p."}, "notes": ["Our DFT code projects the states on free atoms' orbitals, made orthogonal by Löwdin's method, and our own script averages over energy, so counts and shares are approximate.", "A shell's centre is the mean energy of the middle 80% of its filled states, over all its element's atoms, and its marks are the means around their 10% and 90% points. Its count includes its share of the bonds, so a formally empty shell has one too.", "Energies are from the Fermi level, and states are counted down to −17 eV. A shell may have gaps between its marks, so its centre is a mean and needn't be a level. Weight in a distant band can pull a mark far out, and the centre too.", "Densities of states are of both spins, and are converged to about 5%, except beside narrow peaks and in dips. Those at the Fermi level are averaged over about 0.1 eV, so beside a steep edge they take in its tail.", "The rest of the states lies in shells that aren't named, such as most elements' outer s, or in no orbital, as between the atoms.", "These states are calculated without spin–orbit coupling, which would split Sb 5p, Se 4p and Sn 5p."], "values": {"filled_shells": {"Sn 5s": {"electrons_per_atom": 1.8, "centre_eV": -6.24, "lower_mark_eV": -9.3, "upper_mark_eV": -1.0}, "Sn 5p": {"electrons_per_atom": 1.9, "centre_eV": null, "lower_mark_eV": null, "upper_mark_eV": -1.0}, "Sb 5s": {"electrons_per_atom": 1.6, "centre_eV": -9.39, "lower_mark_eV": -10.5, "upper_mark_eV": -4.8}, "Sb 5p": {"electrons_per_atom": 3.5, "centre_eV": -3.03, "lower_mark_eV": -7.5, "upper_mark_eV": -0.5}, "Se 4p": {"electrons_per_atom": 4.5, "centre_eV": -3.32, "lower_mark_eV": -6.7, "upper_mark_eV": -1.2}}, "states_at_the_fermi_level_per_eV_per_atom": 0.31, "mean_states_per_eV_per_atom_in_ranges_from_the_fermi_level": {"−1.5 to 0 eV": 0.41, "−0.3 to 0 eV": 0.34, "0 to 0.3 eV": 0.19, "0 to 1.5 eV": 0.25}, "shares_at_the_fermi_level_percent": {"Se 4p": 29, "Sn 5p": 26, "Sn 5s": 21, "Sb 5p": 17, "Sb 5s": 1, "the rest": 5}, "states_at_the_fermi_level_per_eV_per_atom_of_its_element": {"Sn 5s": 0.13, "Sn 5p": 0.16, "Sb 5s": 0.032, "Sb 5p": 0.54, "Se 4p": 0.23}}, "structure": {"cell": {"a": 9.545, "c": 5.957}, "sites": [["Sn", "2a", 0, 0, 0], ["Sn", "8h", 0.1996, 0.3945, 0], ["Sb", "2b", 0, 0, 0.5], ["Se", "8h", 0.1059, 0.7059, 0]], "relaxed_in": "r²SCAN+rVV10", "starting_structure": "a calculated one from the Alexandria database"}, "ground_state": {"method": "r²SCAN+rVV10", "program": "our DFT code", "energy_above_hull_meV_per_atom": 57, "magnetic_order": "none"}, "notes_on_the_results": {"notes": ["Part of Sn 5p lies far down, among the s bands, which pull its lower mark down to −12.0 eV, and can pull its centre too, which comes out at −4.10 eV, so neither is given as a value.", "Within 1.5 eV of the Fermi level the density of states, per eV and atom and averaged over about 0.1 eV, is highest (0.61) at the upper end of that range. Within 1.5 eV of the Fermi level it is lowest (0.052) at +0.65 eV."]}, "run_times": {"this_property": ["Our DFT code, r²SCAN+rVV10 single point with density of states (10 atoms, 7×7×7 k-mesh, 13×13×13 k-mesh for the density of states): 32 s on 16 vCPUs (AMD EPYC)."]}}